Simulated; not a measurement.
{"formula": "InTi2F8", "space_group": "Immm", "property": "band gap", "method": {"name": "HSE06, without phonons or spin–orbit coupling", "program": "dft", "known_error": "In our tests HSE06 and r²SCAN disagreed on which magnets are half-metals, as on Co₂MnSi and Co₂FeSi, and we have no test of one spin's gap against measurement."}, "notes": ["HSE06 exaggerates a metal's splitting of the spins, and can make a half-metal of one that really has no such gap, or no moments.", "The calculation keeps the crystal's symmetry, so it could miss a gap that needs orbitals or charges to order, or atoms to pair.", "The remaining notes are on the crystal's structure and ground state.", "r²SCAN+U can choose the wrong magnetic order, or give one to a crystal that really has none.", "A U can give moments to a compound with one d electron that really has none, as it does the metal SrVO₃, and VO₂, whose ions really pair.", "With a U, an order of the d orbitals can distort a crystal far more than it really does."], "caution": "The crystal's structure or ground state is in some doubt; see the notes after the results.", "structure": {"cell": {"a": 3.923, "b": 5.933, "c": 15.789}, "sites": [["In", "2a", 0, 0, 0], ["Ti", "4i", 0, 0, 0.3409], ["F", "4i", 0, 0, 0.2272], ["F", "4j", 0.5, 0, 0.3417], ["F", "8l", 0, 0.2505, 0.4083]], "relaxed_in": "r²SCAN+U (U = 1.4 eV on Ti)", "starting_structure": "a calculated one from the Alexandria database"}, "values": {"band_gap_eV": 0.0, "gap_of_one_spin_eV": 3.85, "sizes_of_the_largest_moments_within_atomic_spheres_μB": {"Ti": 0.34}}, "ground_state": {"method": "r²SCAN+U", "program": "dft", "energy_above_hull_meV_per_atom": 141, "band_gap_eV": 0.0, "magnetic_order": "ferromagnetic", "kind_of_order_is_decided_in_this_method": false}, "notes_on_the_results": {"notes": ["It is a half-metal in HSE06: the minority spin has a gap of 3.85 eV, with the Fermi level about 2.0 eV above the gap's lower edge.", "In r²SCAN+U it is a half-metal too.", "The remaining notes are on the crystal's structure and ground state.", "The crystal's relaxation moved far from the starting structure.", "The crystal's relaxation began in space group P-3m1 with 11 atoms in the primitive cell, and didn't keep that symmetry.", "The magnetic order is undecided, since the lowest states are too close to rank with confidence.", "The ground state's Fermi level lies about 0.4 eV above a gap of about 1.4 eV, with 1 electron between them for every 11 atoms, and about 0.5 eV below a gap of about 0.5 eV, with 1 hole between them for every 11 atoms.", "The crystal comes out as a metal with its U, which suits insulators: a U favours moments, and an order of charges or orbitals that would open a gap can be missed."]}, "run_times": {"this_property": ["HSE06 single point with band energies, 2 runs (11 atoms, 96 k-points, bands at 8 k-points, spin-polarised): 5.3 to 5.8 min each on 16 vCPUs (AMD EPYC).", "PBEsol+U single point, 2 runs (11 atoms, 15 k-points, spin-polarised): 5 to 7 s each on 4 vCPUs (AMD EPYC).", "PBEsol+U search for the lowest filling of the orbitals (11 atoms, 15 k-points, spin-polarised, light settings): 47 s on 4 vCPUs (AMD EPYC).", "Together these used 3.0 vCPU-hours."]}}